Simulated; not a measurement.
{"formula": "NbPtGa", "space_group": "P6_3/mmc", "property": "electric field gradients and quadrupole couplings", "method": {"name": "r²SCAN", "program": "dft", "known_error": "These runs use's own PAW data, which differ from the ground state's."}, "notes": ["The gradients are for atoms at rest. Vzz is the tensor's principal value of largest size. A coupling is the size of eQVzz/h, for the isotope's tabulated quadrupole moment Q (Stone, IAEA, INDC(NDS)-0833, 2021).", "Spin–orbit coupling is left out, which can move the gradients at and beside Pt. In our tests it moved some heavy elements' by next to nothing, and Bi's in Bi₂Se₃ by over half.", "We haven't compared a gradient at Pt with measurement, so the known error doesn't cover it."], "caution": "Some of these results are doubtful; see the notes after them.", "structure": {"cell": {"a": 4.43, "c": 5.569}, "sites": [["Nb", "2a", 0, 0, 0], ["Pt", "2c", "1/3", "2/3", 0.25], ["Ga", "2d", "1/3", "2/3", 0.75]], "relaxed_in": "r²SCAN", "starting_structure": "a calculated one from the Alexandria database"}, "values": {"sites": {"Nb": {"Vzz_1e21_V_per_m2": -11.9, "asymmetry": 0.0, "isotope": "93Nb", "quadrupole_coupling_size_MHz": 92.0, "highest_NQR_line_MHz": 15.3}, "Pt": {"Vzz_1e21_V_per_m2": 11.6, "asymmetry": 0.0, "Vzz_axis": "along c (towards a neighbouring Ga)"}, "Ga": {"Vzz_1e21_V_per_m2": 7.38, "asymmetry": 0.0, "isotope": "69Ga", "quadrupole_coupling_size_MHz": 30.5, "highest_NQR_line_MHz": 15.3}}}, "ground_state": {"method": "r²SCAN", "program": "dft", "energy_above_hull_meV_per_atom": 84, "magnetic_order": "none"}, "notes_on_the_results": {"notes": ["By Löwdin's projections in the DFT code, Pt's d orbitals hold 8.90 electrons, and dxy + dx²−y² − (dxz + dyz)/2 − dz² is −0.09, with z along the axis of Vzz. These counts move charge from anions to cations, so they compare only between sites with like neighbours, and to about 0.03 electron. A positive imbalance makes Vzz more positive, but uneven p orbitals, which aren't counted, often outweigh it.", "The gradient at Pt is what is left of large parts that cancel.", "At Nb and Ga, a coarser mesh of k-points may change the gradient by up to a quarter, or by 0.04 × 10²¹ V/m² where it is small.", "The remaining notes are on the crystal's structure and ground state.", "The crystal lies 84 meV per atom above another structure of this formula, one from Alexandria in space group F-43m."]}, "run_times": {"this_property": ["r²SCAN single point with electric field gradients (6 atoms, 5,415 k-points): 22 s on 4 vCPUs (Intel Xeon).", "r²SCAN single point with electric field gradients on a coarser k-mesh as a check (6 atoms, 2,352 k-points): 26 s on 4 vCPUs (Intel Xeon).", "r²SCAN single point (6 atoms, 1,089 k-points): 27 s on 4 vCPUs (Intel Xeon).", "Together these used 5.0 vCPU-minutes."]}}